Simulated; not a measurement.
{"material": "amorphous SiO₂/largely crystalline HfO₂ with an oxide layer of 75% Pm and 25% Eu", "family": "dipole layers between amorphous silica and largely crystalline hafnia", "design": {"dopant": "Eu", "codopant": "Pm", "share": 75}, "added_cations_1e14_per_cm2": {"Eu": 1.81, "Pm": 5.44}, "method": "Learned potentials made this structure. NEP89 quenched the two films, and PET-MAD relaxed them, and then, with every mass set to 25 u, melted the middle of the stack at 5000 K, held it at 3200 K for 4.5 ps, cooled it to 1400 K in 9 ps and then to 100 K, and relaxed it. r²SCAN in VASP at 420 eV (PAW, Γ point, dipole correction) then relaxed it for up to 12 steps, towards 0.12 eV/Å. Atoms tagged 0 stayed where the potentials put them, and those tagged 2 moved as one body. A threshold shift is the vacuum step of a blank, which is the same stack with a layer of HfO₂, less this stack's. The learned potential is poor for open 4f shells, so it melted Y in place of Eu, and only the DFT relaxation tells the two apart. There Eu is trivalent, with its 4f electrons held in the core, so their levels are left out of the gap. The learned potential is poor for open 4f shells, so it melted La in place of Pm, and only the DFT relaxation tells the two apart. There Pm is trivalent, with its 4f electrons held in the core, so their levels are left out of the gap. Our DFT code has no PAW file of Eu, Gd or Yb with 4f in the core, so VASP calculated these cells. The undoped ones are our DFT code's.", "check_against_measurements": "This method missed its check: for six elements, differences between mean shifts were 0.32 V off, where 0.25 was allowed and predicting no change gives 0.44. That supports a large change's direction, and not its size. The other quantities are unchecked. No measured shift was compared for Eu. No measured shift was compared for Pm.", "limits": "There is no silicon channel, gate metal or fixed charge, and the layer was put at the interface by hand. The potentials have no explicit long-range electrostatics. PET-MAD's energies favour large dipoles more than r²SCAN's do, so it probably exaggerates differences between layers. The slab's free faces can set its gap. The melt's height is fixed by an assumed volume for each oxide, which the added thickness mostly repeats.", "note": "This is one small glass. Its step scatters from glass to glass by 0.6 to 1.2 V, depending on the layer, so only the mean of many is a prediction. A state's shares are of its weight inside VASP's PAW spheres, and another division would give other shares.", "caution": "Some of these results are doubtful; see the notes after them.", "zero_of_the_shifts": "The blank only adds HfO₂ to HfO₂, which should shift nothing, yet its vacuum step lies 0.26 ± 0.05 V from that of the stack with no layer, for an unknown cause. So the zero of these shifts is unsure by about that much, and those from the blank were mostly more negative than the measured ones.", "threshold_shift_of_all_cells_V": {"mean": -0.5, "standard_error": 0.063, "cells": 128, "mean_from_the_stack_with_no_layer": -0.236}, "r2SCAN": {"vacuum_step_hafnia_less_silica_eV": -0.739, "slab_gap_eV": 4.403, "highest_filled_state_shares": {"Si": 0.0, "O": 0.94, "Hf": 0.05, "Eu": 0.0, "Pm": 0.0}, "lowest_empty_state_shares": {"Si": 0.04, "O": 0.23, "Hf": 0.28, "Eu": 0.07, "Pm": 0.39}, "threshold_shift_V": -0.887, "largest_force_left_eV_per_angstrom": 0.332, "dopants": {"Eu": {"effective_coordination_number": 5.63, "oxygen_bond_angstrom": 2.305, "share_of_its_oxygens_on_Si": 0.42, "share_of_its_oxygens_on_Hf": 0.67}, "Pm": {"effective_coordination_number": 5.66, "oxygen_bond_angstrom": 2.407, "share_of_its_oxygens_on_Si": 0.56, "share_of_its_oxygens_on_Hf": 0.48}}, "Si_O_Si_bridges": 40, "oxygens_on_one_Si": 16, "O_O_bonds": 0}, "structure_from_the_learned_potentials": {"cell_angstrom": [10.5, 10.5, 29.0], "elements": "Si Si O O Si O O Si O Si Si Si O O O O Si Si O O O O Si O O O O O Si O Si O O O O O Si O Si O Si O O O O O O O O O Si O Si Si Si Si O Si O O O O O Si Si O O O O O O Si O O O O O O Hf O O O O O Hf O O Hf O Hf O O Hf O O O Hf Hf O Hf Hf O O Hf O O O O Hf Hf O Hf Hf Hf O O O O Hf O O O O O O O Hf O Hf Hf O O Hf O O O O Hf Hf Hf O Hf O O O Eu Pm O Pm Pm Pm Eu O Pm O O O O O O O Pm O O", "tags": "10011110111001011101001010100101101010011100011111101000111000010011101011221221211222222111112112122221121222212121111222111111212221212121112211111111111111111111", "positions_angstrom": [[8.372, 2.264, 11.262], [10.06, 7.42, 6.133], [2.42, 7.739, 7.271], [3.752, 8.161, 9.644], [9.728, 5.955, 16.64], [0.585, 3.361, 9.339], [6.431, 5.017, 10.27], [6.4, 3.985, 6.679], [5.561, 9.94, 10.288], [2.248, 10.499, 11.966], [5.97, 2.061, 12.854], [7.18, 6.887, 5.826], [9.618, 8.591, 7.184], [0.93, 9.5, 12.126], [2.889, 2.609, 8.195], [0.532, 9.379, 9.508], [0.56, 3.34, 10.976], [7.737, 4.666, 9.41], [6.654, 5.325, 5.736], [10.355, 4.718, 11.512], [2.307, 5.9, 5.475], [6.117, 7.909, 5.096], [5.167, 4.328, 11.006], [0.992, 3.598, 6.669], [4.061, 4.306, 9.841], [8.722, 7.001, 5.267], [8.529, 6.228, 17.719], [6.251, 1.048, 8.243], [8.091, 9.01, 7.549], [4.866, 5.171, 12.336], [3.432, 8.661, 8.121], [2.059, 0.69, 10.485], [0.314, 7.162, 16.436], [0.709, 1.144, 8.117], [8.337, 3.351, 10.107], [4.889, 4.062, 7.248], [9.518, 6.058, 11.164], [2.571, 5.163, 7.95], [4.986, 8.916, 5.721], [8.594, 6.386, 12.458], [1.522, 0.089, 9.054], [8.969, 9.229, 11.351], [0.806, 8.001, 5.228], [0.138, 6.085, 6.893], [6.625, 2.439, 6.098], [5.25, 5.805, 17.791], [7.588, 0.994, 10.659], [0.144, 7.253, 11.089], [9.978, 2.117, 11.583], [8.776, 5.878, 9.717], [7.736, 2.446, 16.333], [2.778, 10.134, 8.114], [10.444, 8.878, 10.938], [1.266, 2.675, 8.004], [3.678, 4.028, 8.315], [6.469, 0.862, 6.618], [5.35, 7.866, 11.955], [4.572, 8.814, 10.904], [7.592, 2.619, 12.693], [7.447, 4.266, 7.878], [7.717, 10.283, 6.562], [4.834, 8.659, 7.327], [3.55, 8.438, 5.034], [6.773, 0.17, 9.529], [1.484, 5.181, 6.724], [7.299, 7.582, 7.312], [2.309, 0.798, 13.353], [7.789, 9.52, 9.023], [6.026, 0.47, 13.135], [5.354, 0.035, 5.693], [3.523, 9.533, 11.894], [2.321, 7.546, 5.656], [4.43, 8.624, 14.952], [5.102, 9.984, 17.356], [3.631, 4.376, 23.915], [6.076, 7.871, 23.962], [7.568, 0.895, 20.268], [6.396, 6.119, 22.15], [7.512, 0.871, 22.43], [6.694, 1.199, 16.121], [3.675, 6.116, 21.954], [4.895, 4.274, 19.943], [2.615, 7.9, 20.295], [8.929, 9.618, 21.953], [7.513, 4.37, 22.436], [8.883, 7.871, 23.911], [3.63, 0.872, 23.905], [2.264, 7.868, 22.432], [6.071, 0.866, 23.955], [1.205, 3.043, 16.297], [2.572, 6.514, 13.702], [4.874, 2.53, 17.849], [8.828, 9.757, 19.752], [0.029, 9.427, 18.785], [8.877, 0.873, 23.907], [9.546, 9.225, 14.22], [1.195, 4.711, 19.006], [10.177, 6.119, 23.539], [10.002, 4.117, 19.802], [2.264, 4.37, 22.436], [4.929, 9.617, 23.534], [6.394, 2.621, 22.148], [1.149, 9.62, 22.152], [6.261, 0.846, 18.241], [0.963, 3.072, 14.393], [6.075, 4.366, 23.966], [8.065, 7.864, 20.237], [8.923, 2.624, 21.954], [4.926, 6.117, 23.542], [2.261, 0.871, 22.435], [3.674, 2.627, 21.956], [8.808, 6.017, 19.802], [7.516, 7.868, 22.436], [3.823, 2.648, 19.733], [1.145, 6.118, 22.145], [10.014, 1.224, 19.548], [7.57, 9.726, 18.22], [2.622, 9.726, 18.242], [1.204, 0.689, 18.603], [8.881, 4.376, 23.912], [3.677, 9.616, 21.95], [1.144, 2.619, 22.145], [2.419, 0.868, 20.268], [5.065, 7.934, 19.396], [2.488, 4.335, 20.406], [7.798, 2.419, 18.002], [3.866, 9.538, 19.815], [2.672, 5.975, 18.322], [10.176, 9.618, 23.541], [4.123, 6.087, 19.723], [0.826, 7.867, 23.962], [0.82, 0.871, 23.964], [4.926, 2.619, 23.541], [4.936, 0.836, 19.812], [0.824, 4.367, 23.962], [7.61, 4.436, 20.32], [3.633, 7.87, 23.904], [4.508, 7.037, 13.77], [10.175, 2.62, 23.539], [8.635, 2.678, 19.862], [9.176, 2.285, 15.669], [4.98, 4.253, 16.616], [6.4, 9.618, 22.142], [8.923, 6.121, 21.954], [6.948, 3.846, 15.944], [1.453, 7.87, 18.254], [2.992, 3.962, 13.52], [5.074, 2.642, 14.066], [7.46, 8.942, 12.986], [6.177, 7.918, 17.217], [0.283, 7.32, 13.997], [7.3, 5.273, 14.116], [1.931, 2.775, 18.415], [10.432, 0.916, 14.149], [0.153, 4.629, 17.103], [0.204, 6.484, 19.384], [6.692, 7.27, 14.412], [4.982, 5.421, 14.944], [5.368, 2.743, 11.463], [9.192, 5.722, 15.131], [3.07, 3.695, 16.014], [4.488, 0.376, 15.176], [1.084, 1.059, 16.538], [1.966, 3.22, 11.654]]}, "structure_after_r2SCAN": {"cell_angstrom": [10.5, 10.5, 29.0], "elements": "Si Si O O Si O O Si O Si Si Si O O O O Si Si O O O O Si O O O O O Si O Si O O O O O Si O Si O Si O O O O O O O O O Si O Si Si Si Si O Si O O O O O Si Si O O O O O O Si O O O O O O Hf O O O O O Hf O O Hf O Hf O O Hf O O O Hf Hf O Hf Hf O O Hf O O O O Hf Hf O Hf Hf Hf O O O O Hf O O O O O O O Hf O Hf Hf O O Hf O O O O Hf Hf Hf O Hf O O O Eu Pm O Pm Pm Pm Eu O Pm O O O O O O O Pm O O", "tags": "10011110111001011101001010100101101010011100011111101000111000010011101011221221211222222111112112122221121222212121111222111111212221212121112211111111111111111111", "positions_angstrom": [[8.4, 2.3, 11.225], [10.06, 7.42, 6.133], [2.42, 7.739, 7.271], [3.769, 8.155, 9.632], [9.67, 5.859, 16.227], [0.593, 3.372, 9.333], [6.493, 5.006, 10.266], [6.4, 3.985, 6.679], [5.558, 9.966, 10.288], [2.27, 10.464, 11.966], [5.923, 1.979, 12.668], [7.18, 6.887, 5.826], [9.618, 8.591, 7.184], [0.915, 9.508, 12.092], [2.889, 2.609, 8.195], [0.54, 9.41, 9.468], [0.592, 3.398, 10.978], [7.783, 4.679, 9.38], [6.654, 5.325, 5.736], [10.337, 4.779, 11.465], [2.307, 5.9, 5.475], [6.117, 7.909, 5.096], [5.212, 4.276, 10.93], [0.992, 3.598, 6.669], [4.084, 4.38, 9.806], [8.722, 7.001, 5.267], [8.484, 6.162, 17.299], [6.251, 1.048, 8.243], [8.091, 9.01, 7.549], [4.959, 5.075, 12.3], [3.432, 8.661, 8.121], [2.097, 0.685, 10.494], [0.224, 7.092, 15.996], [0.709, 1.144, 8.117], [8.424, 3.38, 10.06], [4.889, 4.062, 7.248], [9.525, 6.116, 11.051], [2.571, 5.163, 7.95], [4.986, 8.916, 5.721], [8.577, 6.535, 12.3], [1.542, 0.113, 9.055], [8.957, 9.278, 11.274], [0.806, 8.001, 5.228], [0.138, 6.085, 6.893], [6.625, 2.439, 6.098], [5.295, 6.095, 17.415], [7.642, 1.03, 10.591], [0.166, 7.295, 10.994], [10.004, 2.159, 11.589], [8.808, 5.918, 9.6], [7.592, 2.362, 15.936], [2.778, 10.134, 8.114], [10.429, 8.921, 10.882], [1.266, 2.675, 8.004], [3.678, 4.028, 8.315], [6.469, 0.862, 6.618], [5.375, 7.835, 11.914], [4.597, 8.805, 10.884], [7.507, 2.673, 12.58], [7.447, 4.266, 7.878], [7.717, 10.283, 6.562], [4.834, 8.659, 7.327], [3.55, 8.438, 5.034], [6.781, 0.178, 9.528], [1.484, 5.181, 6.724], [7.299, 7.582, 7.312], [2.332, 0.707, 13.382], [7.761, 9.504, 9.014], [6.065, 0.398, 13.001], [5.354, 0.035, 5.693], [3.522, 9.467, 11.89], [2.321, 7.546, 5.656], [4.457, 8.681, 14.883], [4.985, 9.97, 17.262], [3.627, 4.385, 23.434], [6.072, 7.879, 23.482], [7.527, 0.905, 19.816], [6.392, 6.127, 21.67], [7.509, 0.879, 21.95], [6.57, 1.086, 15.81], [3.671, 6.124, 21.473], [4.776, 4.267, 18.969], [2.626, 7.903, 19.79], [8.926, 9.627, 21.473], [7.509, 4.378, 21.956], [8.88, 7.88, 23.43], [3.626, 0.88, 23.425], [2.26, 7.876, 21.951], [6.067, 0.875, 23.474], [1.243, 3.07, 15.978], [2.546, 6.553, 13.553], [4.747, 2.323, 17.357], [8.794, 9.756, 19.302], [-0.028, 9.44, 18.334], [8.874, 0.881, 23.426], [9.471, 9.185, 14.046], [1.171, 4.76, 18.636], [10.174, 6.127, 23.059], [9.967, 4.137, 19.373], [2.26, 4.378, 21.956], [4.925, 9.625, 23.053], [6.391, 2.629, 21.667], [1.146, 9.628, 21.672], [6.231, 0.845, 17.963], [0.996, 3.071, 14.114], [6.071, 4.374, 23.485], [8.057, 7.864, 19.781], [8.919, 2.632, 21.473], [4.923, 6.126, 23.061], [2.257, 0.879, 21.954], [3.67, 2.635, 21.475], [8.774, 6.023, 19.35], [7.512, 7.877, 21.955], [3.708, 2.596, 19.259], [1.141, 6.127, 21.664], [9.959, 1.208, 19.174], [7.551, 9.735, 17.785], [2.547, 9.807, 17.762], [1.119, 0.682, 18.204], [8.878, 4.385, 23.431], [3.673, 9.625, 21.469], [1.14, 2.628, 21.664], [2.367, 0.856, 19.823], [5.086, 8.006, 19.067], [2.504, 4.343, 19.966], [7.771, 2.368, 17.593], [3.861, 9.593, 19.286], [2.659, 5.961, 17.859], [10.173, 9.627, 23.06], [4.112, 6.214, 19.237], [0.822, 7.875, 23.481], [0.816, 0.879, 23.483], [4.922, 2.628, 23.06], [4.899, 0.893, 19.514], [0.821, 4.375, 23.481], [7.564, 4.432, 19.852], [3.63, 7.878, 23.424], [4.458, 7.101, 13.719], [10.171, 2.628, 23.058], [8.63, 2.693, 19.416], [8.964, 2.192, 15.157], [4.92, 4.322, 16.576], [6.396, 9.626, 21.662], [8.92, 6.129, 21.473], [6.761, 3.778, 15.689], [1.439, 7.895, 17.716], [3.055, 4.083, 13.434], [4.912, 2.53, 13.807], [7.489, 8.895, 12.902], [6.163, 8.044, 16.795], [0.155, 7.263, 13.718], [7.14, 5.2, 13.852], [1.873, 2.759, 18.058], [10.442, 0.864, 14.012], [0.136, 4.59, 16.745], [0.171, 6.5, 18.935], [6.65, 7.282, 14.358], [4.864, 5.423, 14.818], [5.379, 2.66, 11.252], [9.18, 5.578, 14.724], [3.076, 3.747, 15.782], [4.451, 0.464, 15.039], [0.95, 1.084, 16.167], [2.033, 3.328, 11.587]]}, "notes_on_the_results": {"known_limit": "Where our DFT code holds a lanthanide's 4f shell in the core, it uses pslibrary's PAW files with an added f projector. That projector was set by agreement with VASP, so a repeat in VASP isn't wholly independent. "}, "run_times": ["melt and quench of 2 cells with the learned potential PET-MAD, 64 runs (164 atoms): 1,916 to 7,999 s each on 4 vCPUs (AMD EPYC, Intel Xeon).", "r²SCAN relaxation in VASP, 128 runs (164 atoms): 861 to 7,116 s each on 16 vCPUs (AMD EPYC, Intel Xeon).", "HSE06 single point in VASP, 4 runs (164 atoms): 1,146 to 2,007 s each on 16 vCPUs (AMD EPYC)."]}